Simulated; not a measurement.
{"formula": "Ba2NiMoO6", "space_group": "Fm-3m", "property": "electronic permittivity and Born charges", "method": {"name": "HSE06 perturbation theory, with the ions held, on the structure from r²SCAN+U (U = 2.4 eV on Ni and 2.7 eV on Mo), in its magnetic order and averaged over that order's domains", "program": "dft", "known_error": "In our tests of HSE06 on 15 magnetic insulators, beside four in which it gave no value or didn't finish, the electronic permittivity was typically 6% from the measured one, and no crystal's mean error was much over 10%, except in two compounds of Eu, whose values were 20 and 51% too high."}, "notes": ["The indices and the reflectance, at normal incidence, hold well below the gap and above the vibrations, and the polarisability is by Clausius and Mossotti's relation.", "Tensors have x along a and y in the plane of a and b, and a Born tensor is that of the atom at its site's listed position, with a row for each direction of the field.", "The structure's stability wasn't tested in HSE06.", "The remaining notes are on the crystal's structure and ground state.", "In our tests on oxides of divalent Mn or Ni, the gap in r²SCAN with a U was mostly too narrow, by up to 1.8 eV.", "r²SCAN+U can choose the wrong magnetic order, or give one to a crystal that really has none."], "structure": {"cell": {"a": 8.068}, "sites": [["Ba", "8c", 0.25, 0.25, 0.25], ["Ni", "4a", 0, 0, 0], ["Mo", "4b", 0.5, 0.5, 0.5], ["O", "24e", 0.2613, 0, 0]], "relaxed_in": "r²SCAN+U (U = 2.4 eV on Ni and 2.7 eV on Mo)", "starting_structure": "a measured one from the Crystallography Open Database"}, "values": {"electronic_permittivity": 4.85, "refractive_index": 2.2, "principal_refractive_indices": [2.202, 2.202, 2.202], "birefringence": 0.0, "reflectance_below_the_gap": 0.141, "electronic_polarisability_Å3_per_formula_unit": 17.6, "electronic_permittivity_tensor": [[4.85, 0, 0], [0, 4.85, 0], [0, 0, 4.85]], "born_charges_e": [{"site": "Ba", "mean": 2.82}, {"site": "Ni", "mean": 2.83}, {"site": "Mo", "mean": 7.43}, {"site": "O", "mean": -2.65, "tensor": [[-4.34, 0, 0], [0, -1.8, 0], [0, 0, -1.8]]}]}, "ground_state": {"method": "r²SCAN+U", "program": "dft", "energy_above_hull_meV_per_atom": 0, "magnetic_order": "antiferromagnetic"}, "run_times": {"this_property": ["HSE06 single point (20 atoms, 25 k-points, spin-polarised): 2.1 min on 16 vCPUs (AMD EPYC).", "HSE06 DFPT permittivity and Born charges with their ground state (20 atoms, 25 k-points, spin-polarised): 5.0 min on 16 vCPUs (AMD EPYC).", "Together these used 1.9 vCPU-hours."]}}